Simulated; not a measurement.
{"formula": "MnCo2", "space_group": "C2/m", "property": "electric field gradients and quadrupole couplings", "method": {"name": "r²SCAN", "program": "dft", "known_error": "In our tests on 74 crystals, none a known magnet or with a U, 83 quadrupole couplings lay typically 10% from the measured ones, but small ones can be far off, and in four salts with nearly degenerate d orbitals Fe's Mössbauer splittings were mostly 1.6 to 3 times too large."}, "notes": ["The gradients are for atoms at rest. Vzz is the tensor's principal value of largest size. A coupling is the size of eQVzz/h, for the isotope's tabulated quadrupole moment Q (Stone, IAEA, INDC(NDS)-0833, 2021). A site's number counts its element's sites in the structure's order.", "The gradients are those of the magnetic state, whose order, uneven filling of the orbitals or slight distortion can give a site a gradient or an asymmetry that the structure's symmetry forbids. Where it makes a site's atoms differ, the largest is given. An NQR line leaves out the hyperfine field of that order, which would split it.", "The remaining notes are on the crystal's structure and ground state.", "r²SCAN puts the magnetic metals Cr, Fe and Co too low in energy beside many of their compounds, so one that has been made can seem unstable, most of all where that element is among its competing phases.", "r²SCAN can give a metal moments that are too large, or that the real one lacks, and can choose the wrong order.", "r²SCAN's large moments on Mn made several metals' volumes over 5% too large in our tests."], "caution": "Some of these results are doubtful; see the notes after them.", "values": {"sites": {"Mn": {"Vzz_1e21_V_per_m2": 1.07, "asymmetry": 0.1, "isotope": "55Mn", "quadrupole_coupling_size_MHz": 8.56, "highest_NQR_line_MHz": 2.56}, "Co1": {"Vzz_1e21_V_per_m2": -2.86, "asymmetry": 0.13, "Vzz_axis": "at 37° to its shortest bond (to Co)", "isotope": "59Co", "quadrupole_coupling_size_MHz": 29.1, "highest_NQR_line_MHz": 6.22}, "Co2": {"Vzz_1e21_V_per_m2": -0.88, "asymmetry": 0.14, "Vzz_axis": "at 43° to its shortest bond (to Co)", "isotope": "59Co", "quadrupole_coupling_size_MHz": 8.95, "highest_NQR_line_MHz": 1.91}}}, "structure": {"cell": {"a": 9.079, "b": 2.865, "c": 5.776, "beta": 108.89}, "sites": [["Mn", "4i", 0.1596, 0, 0.0902], ["Co", "4i", 0.1656, 0, 0.5754], ["Co", "4i", 0.4943, 0, 0.2622]], "relaxed_in": "r²SCAN", "starting_structure": "a calculated one from the Alexandria database"}, "ground_state": {"method": "r²SCAN", "program": "dft", "energy_above_hull_meV_per_atom": 67, "magnetic_order": "ferromagnetic"}, "notes_on_the_results": {"notes": ["By Löwdin's projections, Co1's d orbitals hold 7.72 electrons, and dxy + dx²−y² − (dxz + dyz)/2 − dz² is −0.10, with z along the axis of Vzz; Co2's d orbitals hold 7.77 electrons, and dxy + dx²−y² − (dxz + dyz)/2 − dz² is −0.04, with z along the axis of Vzz. These counts move charge from anions to cations, so they compare only between sites with like neighbours, and to about 0.03 electron. A positive imbalance makes Vzz more positive, but uneven p orbitals, which aren't counted, often outweigh it.", "At Mn, a coarser mesh of k-points may change the gradient by up to a quarter, or by 0.04 × 10²¹ V/m² where it is small.", "The remaining notes are on the crystal's structure and ground state.", "The crystal lies 67 meV per atom above another structure of this formula, one from our own calculations in space group Cmmm."]}, "run_times": {"this_property": ["r²SCAN single point with electric field gradients, 2 runs (6 atoms, spin-polarised): 99 s (5,808 k-points) and 1.9 min (2,916 k-points) on 16 vCPUs.", "r²SCAN single point (6 atoms, 1,152 k-points, spin-polarised): 38 s on 16 vCPUs (Intel Xeon).", "Together these used 68 vCPU-minutes."]}}